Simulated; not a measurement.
{"formula": "ZrCoPdZn", "space_group": "F-43m", "property": "magnetic ground state among collinear orders", "method": {"name": "r²SCAN", "program": "dft", "known_error": "On metals of V to Ni other than oxides and halides in our tests, it told rightly whether a magnet has a net moment or is an antiferromagnet in 82 of 96, made strong magnets' net moments 14% too large on average, and gave moments to 13 of 22 that have no magnetic order. Its competing phases and elements may have used any of our builds. Put on one zero, their energies agreed within 0.13 meV per atom in nine of ten, but about one magnetic run in fifty ended in another state."}, "notes": ["The moments are spins alone, and a site's is that within a sphere whose radius is about 0.4 of its atom's shortest bond.", "r²SCAN puts the magnetic metals Cr, Fe and Co too low in energy beside many of their compounds, so one that has been made can seem unstable, most of all where that element is among its competing phases.", "Plain r²SCAN's moments in the antiferromagnetic metals that we tested were about right where the measured ones are large, but 1 to 2 μB too high where those are about 2 μB or less. Plain r²SCAN also gives moments, small or large, to many metals that have no magnetic order."], "caution": "Some of these results are doubtful; see the notes after them.", "values": {"magnetic_order": "antiferromagnetic", "kind_of_order_is_decided_in_this_method": true, "net_moment_μB_per_formula_unit": 0.0, "site_moments_μB": {"Co": [1.57, -1.57], "Pd": [0.06, -0.06]}, "list_of_orders": [{"order": "the ground state's order (spins opposed in 2/3 of the Co–Co pairs at 4.42 Å and none at 6.25 Å)", "energy_meV_per_magnetic_atom": -54}, {"order": "parallel spins", "energy_meV_per_magnetic_atom": 0}, {"order": "spins opposed in 2/3 of the Co–Co pairs at 4.42 Å and 1/3 at 6.25 Å", "energy_meV_per_magnetic_atom": 0.3}, {"order": "spins opposed in half of the Co–Co pairs at 4.42 Å and all at 6.25 Å", "energy_meV_per_magnetic_atom": 104}]}, "structure": {"cell": {"a": 6.252}, "sites": [["Zr", "4a", 0, 0, 0], ["Co", "4c", 0.25, 0.25, 0.25], ["Pd", "4d", 0.75, 0.75, 0.75], ["Zn", "4b", 0.5, 0.5, 0.5]], "relaxed_in": "r²SCAN", "starting_structure": "a calculated one from the Open Quantum Materials Database"}, "ground_state": {"method": "r²SCAN", "program": "dft", "energy_above_hull_meV_per_atom": 38}, "notes_on_the_results": {"notes": ["By their coarse meshes of k-points, the list's energies can be several meV off.", "Spins are opposed in 2/3 of the Co–Co pairs at 4.42 Å and in none at 6.25 Å. The spins form alternating (100) layers, 3.1 Å apart.", "This is the lowest state found from five collinear starts. The list's distances and energies, per Co, are from rougher runs with fewer k-points, on the structure relaxed from parallel spins. With the full k-points, and relaxed only where that promised a gain, this state lies 57 meV per Co below parallel spins. Relaxing this order promised next to no gain, so its structure is the one to which the parallel start relaxed. The list leaves out the state without moments, which lies at +352."]}}